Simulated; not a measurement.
{"formula": "GdMgCu", "space_group": "P-62m", "property": "Mössbauer parameters", "of": {"nucleus": "155Gd"}, "method": {"name": "r²SCAN", "program": "dft", "known_error": "In our tests its isomer shifts missed 17 measured ones by 0.02 mm/s on average, of a range of 0.7."}, "notes": ["The parameters are for atoms at rest. Velocities are for the γ ray of 86.5 keV. The coupling is eQVzz, for the ground level's tabulated quadrupole moment Q of +1270 mb (Stone, IAEA, INDC(NDS)-0833, 2021).", "The isomer shift is against a source in SmPd₃, from the density at the nucleus by a straight line that is fitted to the measured shifts of 17 sites. Thirteen of those sites are in closely related silicides, and none is in an oxide. In our tests on three metals, Vzz was 0.4 to 1.6 times the measured one.", "Spin–orbit coupling is left out, which can move the gradients at and beside Gd. In our tests it moved some heavy elements' by next to nothing, and Bi's in Bi₂Se₃ by over half.", "The gradients are those of the magnetic state, whose order, uneven filling of the orbitals or slight distortion can give a site a gradient or an asymmetry that the structure's symmetry forbids.", "The remaining notes are on the crystal's structure and ground state.", "r²SCAN can choose the wrong magnetic order in a metal."], "structure": {"cell": {"a": 7.402, "c": 4.114}, "sites": [["Gd", "3f", 0.4101, 0, 0], ["Mg", "3g", 0.7579, 0, 0.5], ["Cu", "1a", 0, 0, 0], ["Cu", "2d", "1/3", "2/3", 0.5]], "relaxed_in": "r²SCAN", "starting_structure": "a calculated one from the Open Quantum Materials Database"}, "values": {"sites": {"Gd": {"isomer_shift_mm_per_s": 0.26, "quadrupole_coupling_mm_per_s": 2.42, "Vzz_1e21_V_per_m2": 5.5, "asymmetry": 0.16, "Vzz_axis": "at right angles to c (towards a neighbouring Cu)"}}}, "ground_state": {"method": "r²SCAN", "program": "dft", "energy_above_hull_meV_per_atom": 4, "magnetic_order": "ferromagnetic"}, "notes_on_the_results": {"notes": ["No hyperfine field is given, since in our tests at Eu and Gd its contact part was 3 to 8 times the whole measured field."]}, "run_times": {"this_property": ["r²SCAN single point with electric field gradients, 2 runs (9 atoms, spin-polarised): 53 s (1,296 k-points) and 3.5 min (2,420 k-points) on 16 vCPUs."]}}